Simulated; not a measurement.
{"formula": "CsBaPaO4", "space_group": "I4mm", "property": "band gap", "method": {"name": "HSE06, without phonons or spin–orbit coupling, but for the values that name the coupling", "program": "dft", "known_error": "In our three tests on gaps that end in an empty f level, HSE06 without spin–orbit coupling lay 0 to 1.1 eV above the measured optical gap."}, "notes": ["The change that spin–orbit coupling makes to the gap is from HSE06 made self-consistent with it.", "Coordinates of k are in the reciprocal axes of the conventional cell.", "The remaining notes are on the crystal's structure and ground state.", "Few compounds of Pa have been made, so a missing competing phase is likelier than usual."], "structure": {"cell": {"a": 4.473, "c": 13.9}, "sites": [["Cs", "2a", 0, 0, 0], ["Ba", "2a", 0, 0, 0.3002], ["Pa", "2a", 0, 0, 0.65], ["O", "2a", 0, 0, 0.5], ["O", "2a", 0, 0, 0.7994], ["O", "4b", 0, 0.5, 0.1669]], "relaxed_in": "r²SCAN", "starting_structure": "a calculated one from the Alexandria database"}, "values": {"band_gap_eV": 5.05, "gap_type": "direct", "valence_top_at": "zone-boundary point k = (0, 0, 1)", "conduction_bottom_at": "zone-boundary point k = (0, 0, 1)", "least_direct_gap_eV": 5.05, "band_gap_with_spin_orbit_eV": 4.65, "gap_type_with_spin_orbit": "indirect", "least_direct_gap_with_spin_orbit_eV": 4.69}, "ground_state": {"method": "r²SCAN", "program": "dft", "energy_above_hull_meV_per_atom": 39, "band_gap_eV": 3.53, "band_gap_with_spin_orbit_eV": 3.13, "magnetic_order": "none"}, "run_times": {"this_property": ["HSE06 single point with band energies, 2 runs (7 atoms): 29 s (32 k-points, bands at 2 k-points) and 64 s (75 k-points, bands at 5 k-points) on 16 vCPUs (Intel Xeon).", "HSE06+SOC single point with band energies (7 atoms, 32 k-points, bands at 2 k-points): 2.0 min on 16 vCPUs (Intel Xeon).", "Together these used 57 vCPU-minutes."]}}